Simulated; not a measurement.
{"molecule": "InO2", "what": "The cross section and rate for the ionisation of indium dioxide by electrons, with its polarisability, in the gas", "formula": "InO2", "about": "Each species is calculated as one molecule in vacuum, in its lowest form found. Molecules are chosen to fill series, and some have never been made.", "series": ["The ions of MO2, in the gas"], "method": {"structure": "The lowest form found of the neutral, a doublet, from starts that the learned potential OrbMol-v2 proposed. It was relaxed in ωB97X-D3(BJ), in PySCF.", "cross_section": "The binary-encounter-Bethe (BEB) model of Kim and Rudd (Phys. Rev. A 50, 3954), a formula with no fitted constant, on the binding and kinetic energies of Hartree–Fock orbitals from PySCF 2.15.1. Those are in def2-TZVP. The level with the largest share (98%) of the orbital that ωB97X-D3(BJ)'s ion lacks is moved to ωB97M-V's vertical ionisation energy, as is any that lies above that, and the others keep Hartree–Fock's energies, which are often too deep. The rates depend strongly on those levels, so they're rougher than the peak. It's the total over all the ions that a collision gives, but leaves out excitation followed by autoionisation. Orbitals of like energies are listed together. Atoms beyond Ne have that basis uncontracted, and SBKJC core potentials, after Huo and Kim (Chem. Phys. Lett. 319, 576). Ionisation from those cores is left out.", "on_G₀W₀'s_levels": "The same sum, on ωB97X-D3(BJ)'s orbitals in that basis, with their binding energies from PySCF's G₀W₀ (density-fitted, by analytic continuation), and with no level moved. Each estimates a band of the photoelectron spectrum, without spin–orbit coupling, though beyond about 20 eV a real band often breaks up into satellites. Levels that DFT puts deeper than 40 eV only keep DFT's energies, and are marked so. A level's make-up is Löwdin's, in the free atoms' orbitals. Each spin has levels of its own, which only roughly stand for the ion's multiplets.", "dipole_and_polarisability": "ωB97M-V without its VV10 term, in PySCF, with all electrons in x2c-TZVPPall and diffuse functions. The polarisability is the electronic part alone, from the dipole in small static fields."}, "checks_against_measurements": ["On 13 measured peak cross sections of main-group molecules (etchants, CO2 and halides of Si, Ga, Ge and Sn), BEB on Hartree–Fock's levels is off by a mean of 1.54 Å² (20.6%), and it misses the limits that were set beforehand (20% in values, 50% in their differences, and 85% of those with the right sign). Its mean signed error is -9.8%, and its largest is 3.71 Å². Its differences between related molecules are 38% off, and 10 of the 11 that are clearly not zero have the right sign. On those 13, BEB on G₀W₀'s levels is off by 22.7%, and misses the limits too. On 7 more (alcohols, oxides of nitrogen and C2H2), which are too few to judge, the two are off by 12.5% and 20.6%, or 16.1% and 19.5% with a rough value for SiMe4.", "The rates, and the cross sections away from the peak, aren't checked.", "On 240 measured photoelectron bands up to 20 eV, of 50 small closed-shell molecules with no metal (matched in order), G₀W₀ is off by a mean of 0.24 eV (1.6%) and at most 1.0 eV, which passes the limit of 3% that was set beforehand. On 58 measured first bands of closed shells, many with heavy atoms, G₀W₀ is off by a mean of 0.15 eV (1.3%) and at most 0.5 eV, which passes the limit of 3% that was set beforehand. Radicals' aren't checked.", "On 16 measured polarisabilities (of hydrides, halides, three metallocenes and OsO4), ωB97M-V is off by a mean of 0.31 Å³ (3.6%), which passes the limit of 6% that was set beforehand, as do its trends. It had no case like this one, so this counts as unchecked."], "vertical_ionisation_energy_eV": {"ωB97M-V": 9.66, "PBE0-D3(BJ)": 9.66, "r²SCAN-D4": 9.86, "B2GP-PLYP-D3(BJ)": 9.96, "CCSD(T)": 9.98}, "Hartree–Fock_orbitals_[binding_eV,kinetic_eV,electrons]": [[10.5, 43.1, 1], [11.2, 55.8, 2], [12.1, 60.4, 2, "moved to the ionisation energy"], [13.3, 60.9, 1], [13.8, 58.3, 1], [14.6, 51.0, 1], [15.3, 63.3, 1], [16.6, 60.1, 1], [17.9, 67.4, 1], [27.4, 113.9, 2], [29.2, 122.5, 8], [32.1, 81.0, 2], [34.2, 81.5, 1], [37.1, 81.8, 1], [98.6, 89.5, 6], [145.9, 59.7, 2], [559.6, 794.7, 4]], "BEB_cross_section_Å²": {"10 eV": 0.0303, "12 eV": 0.352, "15 eV": 1.06, "20 eV": 2.35, "30 eV": 4.13, "50 eV": 6.06, "70 eV": 6.74, "100 eV": 6.9, "200 eV": 6.02, "500 eV": 3.87, "1000 eV": 2.45}, "its_peak": {"eV": 92, "Å²": 6.91}, "BEB_rate_coefficient_for_Maxwellian_electrons_m³_per_s": {"kT = 2 eV": {"value": 1.8e-16, "with_the_methods'_highest_and_lowest_ionisation_energies": [1.6e-16, 1.8e-16]}, "kT = 3 eV": {"value": 1.4e-15, "with_the_methods'_highest_and_lowest_ionisation_energies": [1.3e-15, 1.4e-15]}, "kT = 5 eV": {"value": 8.7e-15, "with_the_methods'_highest_and_lowest_ionisation_energies": [8.3e-15, 8.7e-15]}, "kT = 10 eV": {"value": 4.4e-14, "with_the_methods'_highest_and_lowest_ionisation_energies": [4.3e-14, 4.4e-14]}}, "on_G₀W₀'s_levels": {"G₀W₀_levels_[binding_eV,kinetic_eV,electrons,make-up]": [[10.0, 58.1, 4, "90% O 2p"], [11.6, 58.5, 2, "82% O 2p"], [12.5, 59.5, 1, "93% O 2p"], [13.4, 62.8, 1, "95% O 2p"], [14.1, 50.9, 1, "64% O 2p, 27% In 5s"], [14.7, 55.2, 1, "71% O 2p, 22% In 5s"], [15.1, 67.0, 1, "96% O 2p"], [23.8, 112.6, 2, "64% In 4d, 29% O 2s"], [26.3, 121.2, 8, "99% In 4d"], [27.7, 83.4, 2, "75% O 2s"], [29.4, 81.4, 1, "64% O 2s, 27% In 4d"], [31.3, 81.6, 1, "80% O 2s"], [86.5, 89.8, 6, "100% In 4p", "DFT's"], [129.6, 60.5, 2, "99% In 4s", "DFT's"], [523.5, 794.0, 4, "100% O 1s", "DFT's"]], "BEB_cross_section_Å²": {"10 eV": 0.00592, "12 eV": 0.397, "15 eV": 1.25, "20 eV": 2.72, "30 eV": 4.72, "50 eV": 6.87, "70 eV": 7.58, "100 eV": 7.72, "200 eV": 6.7, "500 eV": 4.29, "1000 eV": 2.7}, "its_peak": {"eV": 92, "Å²": 7.74}, "BEB_rate_coefficient_for_Maxwellian_electrons_m³_per_s": {"kT = 2 eV": 2.1e-16, "kT = 3 eV": 1.6e-15, "kT = 5 eV": 1e-14, "kT = 10 eV": 5e-14}, "agreement": "Its first level, at 9.91 eV, is 3% above ωB97M-V's vertical ionisation energy. Its peak is 12% above that on Hartree–Fock's levels, and its rate at kT = 3 eV is 16% above theirs."}, "in_ωB97M-V": {"dipole_moment_D": 2.93, "mean_polarisability_Å³": 6.33}, "atoms_in_ωB97X-D3(BJ)_Å": "In 0.000 0.000 0.000; O 1.694 -0.192 0.628; O -1.828 0.208 -0.677", "run_times": ["ωB97X-D3(BJ) relaxations of a neutral species, with its vibrations, and its single points in four functionals and with spin–orbit coupling, and its ions at that structure, its Hartree–Fock orbitals and its dipole in small fields, in PySCF (3 atoms): 213 s on 4 vCPUs (AMD EPYC).", "ωB97X-D3(BJ) single points of a neutral and its cation, with the neutral's Hartree–Fock orbitals and G0W0 levels, in PySCF (3 atoms): 16 s on 4 vCPUs (AMD EPYC)."]}